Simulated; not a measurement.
{"formula": "K4Cu3F10", "space_group": "I4/mmm", "property": "orbital make-up of the electronic states", "method": {"name": "r²SCAN+U (U = 3 eV on Cu), with Löwdin's projections of the states", "program": "our DFT code", "known_error": "In our tests on eleven compounds of Cr to Ni, VASP's U, which acts on other orbitals than our DFT code's, gave the d states 1 to 9 points more of the valence edge, in one made the lowest empty state another band's, and moved the d states' centre up by up to 0.4 eV and the anion's p down by up to 0.6 in the five where those were compared, while another choice of orbitals often changes a share by 10 to 60% of itself."}, "notes": ["Our DFT code projects the states on free atoms' orbitals, made orthogonal by Löwdin's method, and our own script averages over energy, so counts and shares are approximate.", "A shell's centre is the mean energy of the middle 80% of its filled states, over all its element's atoms, and its marks are the means around their 10% and 90% points. Its count includes its share of the bonds, so a formally empty shell has one too.", "What a shell has below the lowest energy that is counted, as in the 2s bands of N, O and F, is left out, so its count can be short.", "Energies are from the valence-band top, and states are counted down to −12 eV, or −17 for K 3p. A shell may have gaps between its marks, so its centre is a mean and needn't be a level. Weight in a distant band can pull a mark far out, and the centre too.", "The U lowers the filled states of the shell that it acts on and raises the empty ones, so these figures depend on its size.", "The shares of the highest filled and the lowest empty state are means over any states that are degenerate with them. Those within 0.3 eV can differ, since a flatter band nearby can outweigh that state.", "The rest of the states lies in shells that aren't named, such as most elements' outer s, or in no orbital, as between the atoms. Most metals' empty p shells aren't projected on, so their neighbours' counts and shares take in part of that weight.", "The remaining notes are on the crystal's structure and ground state.", "In our tests on five chlorides and bromides, the gap in r²SCAN with a U was up to 1.5 eV too narrow. We have tested no fluoride, whose gap may be several eV too narrow.", "r²SCAN+U can choose the wrong magnetic order, or give one to a crystal that really has none."], "caution": "The crystal's structure or ground state is in some doubt; see the notes after the results.", "structure": {"cell": {"a": 4.137, "c": 27.82}, "sites": [["K", "4e", 0, 0, 0.3004], ["K", "4e", 0, 0, 0.4323], ["Cu", "2a", 0, 0, 0], ["Cu", "4e", 0, 0, 0.1381], ["F", "4c", 0, 0.5, 0], ["F", "4e", 0, 0, 0.0688], ["F", "4e", 0, 0, 0.2062], ["F", "8g", 0, 0.5, 0.1367]], "relaxed_in": "r²SCAN+U (U = 3 eV on Cu)", "starting_structure": "a calculated one from the Alexandria database"}, "values": {"filled_shells": {"K 3p": {"electrons_per_atom": 6.0, "centre_eV": -11.69, "lower_mark_eV": -11.9, "upper_mark_eV": -11.4}, "Cu 3d": {"electrons_per_atom": 9.1, "centre_eV": -3.78, "lower_mark_eV": -5.9, "upper_mark_eV": -1.6}, "F 2p": {"electrons_per_atom": 5.8, "centre_eV": -3.48, "lower_mark_eV": -5.6, "upper_mark_eV": -2.2}}, "shares_within_0.3_eV_of_the_valence_band_top_percent": {"Cu 3d": 50, "F 2p": 48, "the rest": 1}, "shares_within_0.3_eV_of_the_conduction_band_bottom_percent": {"Cu 3d": 82, "F 2p": 13, "the rest": 5}, "shares_of_the_highest_filled_state_percent": {"F 2p": 50, "Cu 3d": 49, "the rest": 1}, "shares_of_the_lowest_empty_state_percent": {"Cu 3d": 83, "F 2p": 9, "the rest": 7}}, "ground_state": {"method": "r²SCAN+U", "program": "our DFT code", "energy_above_hull_meV_per_atom": 21, "magnetic_order": "antiferromagnetic"}, "notes_on_the_results": {"notes": ["The highest energy at which K 3p holds most of the states is −11.41 eV, and the next band begins 3.95 eV above that.", "The remaining notes are on the crystal's structure and ground state.", "Learned potentials relaxed some other structures of this formula and put them higher, and DFT didn't calculate them, so one may still be lower.", "In its magnetic order, a distortion strains the crystal by up to 0.4%, which is averaged out in the structure that is given.", "The electrons with a U may settle in several states, and this is the lowest that a search found in this cell."]}, "run_times": {"this_property": ["Our DFT code, r²SCAN+U single point with density of states (34 atoms, 108 k-points, 1,372-point k-mesh for the density of states, spin-polarised): 2.9 min on 16 vCPUs (AMD EPYC)."]}}